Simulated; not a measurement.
{"formula": "Sr3Al2Si2", "space_group": "Immm", "property": "vacancy", "of": {"defect": "Al vacancy", "charge": 0}, "method": {"name": "r²SCAN supercell, relaxed in a fixed cell", "program": "dft", "known_error": "In 25 pure metals the vacancy's energy was 0.3 eV from the measured one on average and up to 1.1 eV off; no alloy or metallic compound was checked, and of magnetic compounds only two oxides, whose O vacancies were 0.3 and 0.9 eV too high."}, "notes": ["It is in a supercell of 56 atoms that repeats every 9.7 Å.", "Its cell was run without spin, so no moment was looked for.", "In the compound the chemical potential of Al is at most its element's, and wherever it is lower, the vacancy costs less by as much."], "values": {"formation_energy_with_its_atom_put_in_its_element_eV": 1.73, "the_same_with_no_atom_moved_eV": 2.03, "element_as": "fcc Al (space group Fm-3m)", "change_of_net_moment_muB": null}, "structure": {"cell": {"a": 4.206, "b": 4.85, "c": 19.185}, "sites": [["Sr", "2a", 0, 0, 0], ["Sr", "4j", 0.5, 0, 0.1848], ["Al", "4i", 0, 0, 0.4331], ["Si", "4j", 0.5, 0, 0.3612]], "relaxed_in": "r²SCAN", "starting_structure": "a measured one from the Crystallography Open Database"}, "ground_state": {"method": "r²SCAN", "program": "dft", "energy_above_hull_meV_per_atom": 0, "magnetic_order": "none"}, "notes_on_the_results": {"notes": ["Relaxing moves the nearest atoms: 2 Si by 0.14 Å outwards; 1 Al by 0.03 Å outwards.", "A learned potential (PET-OMat) gave DFT its first guess, and found no other low minimum by pushing the atoms around this vacancy."]}, "run_times": {"this_property": ["The learned potential PET-OMat, relaxations of a supercell with a vacancy (55 atoms, 1 defect position): 28 s on 16 vCPUs (AMD EPYC).", "r²SCAN relaxation in a fixed cell, 2 runs (16 k-points): 34 s (56 atoms, 5 steps) and 38 s (55 atoms, 4 steps) on 16 vCPUs (AMD EPYC).", "r²SCAN single point, 3 runs: from 20 s (7 atoms, 864 k-points) to 84 s (55 atoms, 108 k-points) on 16 vCPUs (AMD EPYC), summing to 2.1 min.", "r²SCAN single point (7 atoms, 128 k-points): 12 s on 4 vCPUs (AMD EPYC).", "Together these used 61 vCPU-minutes.", "Its runs, timed or not, include those on the perfect crystal, but not any shared ones behind its element's energy."]}}